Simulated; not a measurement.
{"series": "Core levels of the products of the adsorption of Co(CO)3(NO) on Si(100)", "what_changes": "how the surface is ended", "about": "These values are gathered from the members' own records, and the series may have further members that aren't given here. A pair of members is compared in the methods that have both. The methods disagree on it if two put it in opposite orders, each by more than any stated margin, and it's otherwise too close to tell if one is within that margin. Signs are counted likewise. A percentage is null where the mean size is within the margin. Agreement between methods doesn't show that they're right.", "quantities": [{"quantity": "Co 2p3/2 binding energy from the clean face's vacuum level, in eV", "methods_and_checks": ["Plane-wave PAW DFT in VASP 6.6.1, as the difference of total energies with and without a core hole, corrected on a surface for the hole's periodic images. Each functional takes the same structure, which r²SCAN+rVV10 in our DFT code relaxed, mostly from a learned potential's proposal. Each element's binding energies are tied to one measured line, so the functionals' agreement on their size shows little, and it's their changes between members that test them. The runs have a frozen core, and on our test molecules r²SCAN's 2p shifts of Al, Si, P and S were on average 6 to 7% larger than all-electron PySCF's, by up to 0.6 eV, and some metals' were off by as large a share or more. A small shift whose initial- and final-state parts nearly cancel can be off by a larger one. A member with unlike atoms of an element gives the sort that its note names. Unless the quantity names an element, that atom can be of another element from one member to the next, as the one that binds comes first. Outside metals each face has its own zero, its vacuum level, so a change of binding energy between faces includes that of their potentials, and spectra wouldn't show it as it stands. Members can differ in their site and coverage, and their own records have the known errors."], "members": [{"member": "Si(100)-(2×1), with one H on each dimer atom", "note": "2p3/2 of Co in C3CoNO4, bonded to 3 C and N; its own record has a doubt; its sort is unchecked against measurements. Its energy was slow to settle, probably as electrons drifted into a level that the hole pulls down, so every functional's value may include some or all of that transfer.", "r²SCAN": 785.3, "HSE06": 785.52, "PBEsol": 785.13}, {"member": "Si(100)-(2×1), with one OH and one H on each dimer, and every OH on the same side of the row", "note": "2p3/2 of Co in C3HCoNO4, bonded to 3 C and N, and to Si of the surface; its sort is unchecked against measurements", "r²SCAN": 784.73, "HSE06": 784.64, "PBEsol": 784.62}], "agreement": {"margin": 0.1, "all methods": {"on_each_member's_sign": {"agree": 2, "disagree": 0}, "on_each_pair's_order": {"agree": 1, "disagree": 0}}, "HSE06 against r²SCAN": {"on_each_member's_sign": {"agree": 2, "disagree": 0}, "on_each_pair's_order": {"agree": 1, "disagree": 0}, "mean_difference": 0.065, "mean_absolute_difference_as_percent_of_the_mean_size": 0.0, "mean_absolute_difference_in_changes_between_members_as_percent_of_their_mean_size": 54.4}, "PBEsol against r²SCAN": {"on_each_member's_sign": {"agree": 2, "disagree": 0}, "on_each_pair's_order": {"agree": 1, "disagree": 0}, "mean_difference": -0.14, "mean_absolute_difference_as_percent_of_the_mean_size": 0.0, "mean_absolute_difference_in_changes_between_members_as_percent_of_their_mean_size": 10.5}}}, {"quantity": "shift from free Co(CO)3(NO)'s Co bonded to N and 3 C, in eV", "methods_and_checks": ["Plane-wave PAW DFT in VASP 6.6.1, as the difference of total energies with and without a core hole, corrected on a surface for the hole's periodic images. Each functional takes the same structure, which r²SCAN+rVV10 in our DFT code relaxed, mostly from a learned potential's proposal. Each element's binding energies are tied to one measured line, so the functionals' agreement on their size shows little, and it's their changes between members that test them. The runs have a frozen core, and on our test molecules r²SCAN's 2p shifts of Al, Si, P and S were on average 6 to 7% larger than all-electron PySCF's, by up to 0.6 eV, and some metals' were off by as large a share or more. A small shift whose initial- and final-state parts nearly cancel can be off by a larger one. A member with unlike atoms of an element gives the sort that its note names. Unless the quantity names an element, that atom can be of another element from one member to the next, as the one that binds comes first. Outside metals each face has its own zero, its vacuum level, so a change of binding energy between faces includes that of their potentials, and spectra wouldn't show it as it stands. Members can differ in their site and coverage, and their own records have the known errors."], "members": [{"member": "Si(100)-(2×1), with one H on each dimer atom", "note": "2p3/2 of Co in C3CoNO4, bonded to 3 C and N; counted from free Co(CO)3(NO)'s Co bonded to N and 3 C; its own record has a doubt; its sort is unchecked against measurements. Its energy was slow to settle, probably as electrons drifted into a level that the hole pulls down, so every functional's value may include some or all of that transfer.", "r²SCAN": -2.46, "HSE06": -2.04, "PBEsol": -2.56}, {"member": "Si(100)-(2×1), with one OH and one H on each dimer, and every OH on the same side of the row", "note": "2p3/2 of Co in C3HCoNO4, bonded to 3 C and N, and to Si of the surface; counted from free Co(CO)3(NO)'s Co bonded to N and 3 C; its sort is unchecked against measurements", "r²SCAN": -3.03, "HSE06": -2.92, "PBEsol": -3.07}], "agreement": {"margin": 0.1, "all methods": {"on_each_member's_sign": {"agree": 2, "disagree": 0}, "on_each_pair's_order": {"agree": 1, "disagree": 0}}, "HSE06 against r²SCAN": {"on_each_member's_sign": {"agree": 2, "disagree": 0}, "on_each_pair's_order": {"agree": 1, "disagree": 0}, "mean_difference": 0.265, "mean_absolute_difference_as_percent_of_the_mean_size": 9.7, "mean_absolute_difference_in_changes_between_members_as_percent_of_their_mean_size": 54.4}, "PBEsol against r²SCAN": {"on_each_member's_sign": {"agree": 2, "disagree": 0}, "on_each_pair's_order": {"agree": 1, "disagree": 0}, "mean_difference": -0.07, "mean_absolute_difference_as_percent_of_the_mean_size": 2.6, "mean_absolute_difference_in_changes_between_members_as_percent_of_their_mean_size": 10.5}}}, {"quantity": "O 1s binding energy from the clean face's vacuum level, in eV", "methods_and_checks": ["Plane-wave PAW DFT in VASP 6.6.1, as the difference of total energies with and without a core hole, corrected on a surface for the hole's periodic images. Each functional takes the same structure, which r²SCAN+rVV10 in our DFT code relaxed, mostly from a learned potential's proposal. Each element's binding energies are tied to one measured line, so the functionals' agreement on their size shows little, and it's their changes between members that test them. The runs have a frozen core, and on our test molecules r²SCAN's 2p shifts of Al, Si, P and S were on average 6 to 7% larger than all-electron PySCF's, by up to 0.6 eV, and some metals' were off by as large a share or more. A small shift whose initial- and final-state parts nearly cancel can be off by a larger one. A member with unlike atoms of an element gives the sort that its note names. Unless the quantity names an element, that atom can be of another element from one member to the next, as the one that binds comes first. Outside metals each face has its own zero, its vacuum level, so a change of binding energy between faces includes that of their potentials, and spectra wouldn't show it as it stands. Members can differ in their site and coverage, and their own records have the known errors."], "members": [{"member": "Si(100)-(2×1), with one H on each dimer atom", "note": "1s of O in C3CoNO4, bonded to N, and to Si of the surface; its own record has a doubt; its sort is unchecked against measurements. Its energy was slow to settle, probably as electrons drifted into a level that the hole pulls down, so every functional's value may include some or all of that transfer.", "r²SCAN": 536.49, "HSE06": 536.41, "PBEsol": 536.59}, {"member": "Si(100)-(2×1), with one OH and one H on each dimer, and every OH on the same side of the row", "note": "1s of O in C3HCoNO4, bonded to N, and to Si of the surface; its own record has a doubt; its sort is unchecked against measurements. Its energy was slow to settle, probably as electrons drifted into a level that the hole pulls down, so every functional's value may include some or all of that transfer.", "r²SCAN": 536.52, "HSE06": 536.58, "PBEsol": 536.55}], "agreement": {"margin": 0.1, "all methods": {"on_each_member's_sign": {"agree": 2, "disagree": 0}, "on_each_pair's_order": {"agree": 0, "disagree": 0, "too_close_to_tell": 1}}, "HSE06 against r²SCAN": {"on_each_member's_sign": {"agree": 2, "disagree": 0}, "on_each_pair's_order": {"agree": 0, "disagree": 0, "too_close_to_tell": 1}, "mean_difference": -0.01, "mean_absolute_difference_as_percent_of_the_mean_size": 0.0, "mean_absolute_difference_in_changes_between_members_as_percent_of_their_mean_size": null}, "PBEsol against r²SCAN": {"on_each_member's_sign": {"agree": 2, "disagree": 0}, "on_each_pair's_order": {"agree": 0, "disagree": 0, "too_close_to_tell": 1}, "mean_difference": 0.065, "mean_absolute_difference_as_percent_of_the_mean_size": 0.0, "mean_absolute_difference_in_changes_between_members_as_percent_of_their_mean_size": null}}}, {"quantity": "shift from free Co(CO)3(NO)'s O bonded to N, in eV", "methods_and_checks": ["Plane-wave PAW DFT in VASP 6.6.1, as the difference of total energies with and without a core hole, corrected on a surface for the hole's periodic images. Each functional takes the same structure, which r²SCAN+rVV10 in our DFT code relaxed, mostly from a learned potential's proposal. Each element's binding energies are tied to one measured line, so the functionals' agreement on their size shows little, and it's their changes between members that test them. The runs have a frozen core, and on our test molecules r²SCAN's 2p shifts of Al, Si, P and S were on average 6 to 7% larger than all-electron PySCF's, by up to 0.6 eV, and some metals' were off by as large a share or more. A small shift whose initial- and final-state parts nearly cancel can be off by a larger one. A member with unlike atoms of an element gives the sort that its note names. Unless the quantity names an element, that atom can be of another element from one member to the next, as the one that binds comes first. Outside metals each face has its own zero, its vacuum level, so a change of binding energy between faces includes that of their potentials, and spectra wouldn't show it as it stands. Members can differ in their site and coverage, and their own records have the known errors."], "members": [{"member": "Si(100)-(2×1), with one H on each dimer atom", "note": "1s of O in C3CoNO4, bonded to N, and to Si of the surface; counted from free Co(CO)3(NO)'s O bonded to N; its own record has a doubt; its sort is unchecked against measurements. Its energy was slow to settle, probably as electrons drifted into a level that the hole pulls down, so every functional's value may include some or all of that transfer.", "r²SCAN": -3.76, "HSE06": -3.55, "PBEsol": -3.81}, {"member": "Si(100)-(2×1), with one OH and one H on each dimer, and every OH on the same side of the row", "note": "1s of O in C3HCoNO4, bonded to N, and to Si of the surface; counted from free Co(CO)3(NO)'s O bonded to N; its own record has a doubt; its sort is unchecked against measurements. Its energy was slow to settle, probably as electrons drifted into a level that the hole pulls down, so every functional's value may include some or all of that transfer.", "r²SCAN": -3.73, "HSE06": -3.39, "PBEsol": -3.85}], "agreement": {"margin": 0.1, "all methods": {"on_each_member's_sign": {"agree": 2, "disagree": 0}, "on_each_pair's_order": {"agree": 0, "disagree": 0, "too_close_to_tell": 1}}, "HSE06 against r²SCAN": {"on_each_member's_sign": {"agree": 2, "disagree": 0}, "on_each_pair's_order": {"agree": 0, "disagree": 0, "too_close_to_tell": 1}, "mean_difference": 0.275, "mean_absolute_difference_as_percent_of_the_mean_size": 7.3, "mean_absolute_difference_in_changes_between_members_as_percent_of_their_mean_size": null}, "PBEsol against r²SCAN": {"on_each_member's_sign": {"agree": 2, "disagree": 0}, "on_each_pair's_order": {"agree": 0, "disagree": 0, "too_close_to_tell": 1}, "mean_difference": -0.085, "mean_absolute_difference_as_percent_of_the_mean_size": 2.3, "mean_absolute_difference_in_changes_between_members_as_percent_of_their_mean_size": null}}}, {"quantity": "N 1s binding energy from the clean face's vacuum level, in eV", "methods_and_checks": ["Plane-wave PAW DFT in VASP 6.6.1, as the difference of total energies with and without a core hole, corrected on a surface for the hole's periodic images. Each functional takes the same structure, which r²SCAN+rVV10 in our DFT code relaxed, mostly from a learned potential's proposal. Each element's binding energies are tied to one measured line, so the functionals' agreement on their size shows little, and it's their changes between members that test them. The runs have a frozen core, and on our test molecules r²SCAN's 2p shifts of Al, Si, P and S were on average 6 to 7% larger than all-electron PySCF's, by up to 0.6 eV, and some metals' were off by as large a share or more. A small shift whose initial- and final-state parts nearly cancel can be off by a larger one. A member with unlike atoms of an element gives the sort that its note names. Unless the quantity names an element, that atom can be of another element from one member to the next, as the one that binds comes first. Outside metals each face has its own zero, its vacuum level, so a change of binding energy between faces includes that of their potentials, and spectra wouldn't show it as it stands. Members can differ in their site and coverage, and their own records have the known errors."], "members": [{"member": "Si(100)-(2×1), with one H on each dimer atom", "note": "1s of N in C3CoNO4, bonded to O and Co, and to Si of the surface; its own record has a doubt; its sort is unchecked against measurements. Its energy was slow to settle, probably as electrons drifted into a level that the hole pulls down, so every functional's value may include some or all of that transfer.", "r²SCAN": 403.32, "HSE06": 403.23, "PBEsol": 403.51}, {"member": "Si(100)-(2×1), with one OH and one H on each dimer, and every OH on the same side of the row", "note": "1s of N in C3HCoNO4, bonded to H, O and Co, and to Si of the surface; its own record has a doubt; its sort is unchecked against measurements. Its energy was slow to settle, probably as electrons drifted into a level that the hole pulls down, so every functional's value may include some or all of that transfer.", "r²SCAN": 404.62, "HSE06": 404.69, "PBEsol": 404.63}], "agreement": {"margin": 0.1, "all methods": {"on_each_member's_sign": {"agree": 2, "disagree": 0}, "on_each_pair's_order": {"agree": 1, "disagree": 0}}, "HSE06 against r²SCAN": {"on_each_member's_sign": {"agree": 2, "disagree": 0}, "on_each_pair's_order": {"agree": 1, "disagree": 0}, "mean_difference": -0.01, "mean_absolute_difference_as_percent_of_the_mean_size": 0.0, "mean_absolute_difference_in_changes_between_members_as_percent_of_their_mean_size": 12.3}, "PBEsol against r²SCAN": {"on_each_member's_sign": {"agree": 2, "disagree": 0}, "on_each_pair's_order": {"agree": 1, "disagree": 0}, "mean_difference": 0.1, "mean_absolute_difference_as_percent_of_the_mean_size": 0.0, "mean_absolute_difference_in_changes_between_members_as_percent_of_their_mean_size": 13.8}}}, {"quantity": "shift from free Co(CO)3(NO)'s N bonded to O and Co, in eV", "methods_and_checks": ["Plane-wave PAW DFT in VASP 6.6.1, as the difference of total energies with and without a core hole, corrected on a surface for the hole's periodic images. Each functional takes the same structure, which r²SCAN+rVV10 in our DFT code relaxed, mostly from a learned potential's proposal. Each element's binding energies are tied to one measured line, so the functionals' agreement on their size shows little, and it's their changes between members that test them. The runs have a frozen core, and on our test molecules r²SCAN's 2p shifts of Al, Si, P and S were on average 6 to 7% larger than all-electron PySCF's, by up to 0.6 eV, and some metals' were off by as large a share or more. A small shift whose initial- and final-state parts nearly cancel can be off by a larger one. A member with unlike atoms of an element gives the sort that its note names. Unless the quantity names an element, that atom can be of another element from one member to the next, as the one that binds comes first. Outside metals each face has its own zero, its vacuum level, so a change of binding energy between faces includes that of their potentials, and spectra wouldn't show it as it stands. Members can differ in their site and coverage, and their own records have the known errors."], "members": [{"member": "Si(100)-(2×1), with one H on each dimer atom", "note": "1s of N in C3CoNO4, bonded to O and Co, and to Si of the surface; counted from free Co(CO)3(NO)'s N bonded to O and Co; its own record has a doubt; its sort is unchecked against measurements. Its energy was slow to settle, probably as electrons drifted into a level that the hole pulls down, so every functional's value may include some or all of that transfer.", "r²SCAN": -5.19, "HSE06": -5.45, "PBEsol": -5.06}, {"member": "Si(100)-(2×1), with one OH and one H on each dimer, and every OH on the same side of the row", "note": "1s of N in C3HCoNO4, bonded to H, O and Co, and to Si of the surface; counted from free Co(CO)3(NO)'s N bonded to O and Co; its own record has a doubt; its sort is unchecked against measurements. Its energy was slow to settle, probably as electrons drifted into a level that the hole pulls down, so every functional's value may include some or all of that transfer.", "r²SCAN": -3.9, "HSE06": -3.98, "PBEsol": -3.94}], "agreement": {"margin": 0.1, "all methods": {"on_each_member's_sign": {"agree": 2, "disagree": 0}, "on_each_pair's_order": {"agree": 1, "disagree": 0}}, "HSE06 against r²SCAN": {"on_each_member's_sign": {"agree": 2, "disagree": 0}, "on_each_pair's_order": {"agree": 1, "disagree": 0}, "mean_difference": -0.17, "mean_absolute_difference_as_percent_of_the_mean_size": 3.7, "mean_absolute_difference_in_changes_between_members_as_percent_of_their_mean_size": 14.0}, "PBEsol against r²SCAN": {"on_each_member's_sign": {"agree": 2, "disagree": 0}, "on_each_pair's_order": {"agree": 1, "disagree": 0}, "mean_difference": 0.045, "mean_absolute_difference_as_percent_of_the_mean_size": 1.9, "mean_absolute_difference_in_changes_between_members_as_percent_of_their_mean_size": 13.2}}}, {"quantity": "C 1s binding energy from the clean face's vacuum level, in eV", "methods_and_checks": ["Plane-wave PAW DFT in VASP 6.6.1, as the difference of total energies with and without a core hole, corrected on a surface for the hole's periodic images. Each functional takes the same structure, which r²SCAN+rVV10 in our DFT code relaxed, mostly from a learned potential's proposal. Each element's binding energies are tied to one measured line, so the functionals' agreement on their size shows little, and it's their changes between members that test them. The runs have a frozen core, and on our test molecules r²SCAN's 2p shifts of Al, Si, P and S were on average 6 to 7% larger than all-electron PySCF's, by up to 0.6 eV, and some metals' were off by as large a share or more. A small shift whose initial- and final-state parts nearly cancel can be off by a larger one. A member with unlike atoms of an element gives the sort that its note names. Unless the quantity names an element, that atom can be of another element from one member to the next, as the one that binds comes first. Outside metals each face has its own zero, its vacuum level, so a change of binding energy between faces includes that of their potentials, and spectra wouldn't show it as it stands. Members can differ in their site and coverage, and their own records have the known errors."], "members": [{"member": "Si(100)-(2×1), with one H on each dimer atom", "note": "1s of C in C3CoNO4, bonded to O and Co; its own record has a doubt; its sort is unchecked against measurements. Its energy was slow to settle, probably as electrons drifted into a level that the hole pulls down, so every functional's value may include some or all of that transfer.", "r²SCAN": 291.53, "HSE06": 292.22, "PBEsol": 291.49}, {"member": "Si(100)-(2×1), with one OH and one H on each dimer, and every OH on the same side of the row", "note": "1s of C in C3HCoNO4, bonded to O and Co; its own record has a doubt; its sort is unchecked against measurements. Its energy was slow to settle, probably as electrons drifted into a level that the hole pulls down, so every functional's value may include some or all of that transfer.", "r²SCAN": 291.39, "HSE06": 291.93, "PBEsol": 291.32}], "agreement": {"margin": 0.1, "all methods": {"on_each_member's_sign": {"agree": 2, "disagree": 0}, "on_each_pair's_order": {"agree": 1, "disagree": 0}}, "HSE06 against r²SCAN": {"on_each_member's_sign": {"agree": 2, "disagree": 0}, "on_each_pair's_order": {"agree": 1, "disagree": 0}, "mean_difference": 0.615, "mean_absolute_difference_as_percent_of_the_mean_size": 0.2, "mean_absolute_difference_in_changes_between_members_as_percent_of_their_mean_size": 107.1}, "PBEsol against r²SCAN": {"on_each_member's_sign": {"agree": 2, "disagree": 0}, "on_each_pair's_order": {"agree": 1, "disagree": 0}, "mean_difference": -0.055, "mean_absolute_difference_as_percent_of_the_mean_size": 0.0, "mean_absolute_difference_in_changes_between_members_as_percent_of_their_mean_size": 21.4}}}, {"quantity": "shift from free Co(CO)3(NO)'s C bonded to O and Co, in eV", "methods_and_checks": ["Plane-wave PAW DFT in VASP 6.6.1, as the difference of total energies with and without a core hole, corrected on a surface for the hole's periodic images. Each functional takes the same structure, which r²SCAN+rVV10 in our DFT code relaxed, mostly from a learned potential's proposal. Each element's binding energies are tied to one measured line, so the functionals' agreement on their size shows little, and it's their changes between members that test them. The runs have a frozen core, and on our test molecules r²SCAN's 2p shifts of Al, Si, P and S were on average 6 to 7% larger than all-electron PySCF's, by up to 0.6 eV, and some metals' were off by as large a share or more. A small shift whose initial- and final-state parts nearly cancel can be off by a larger one. A member with unlike atoms of an element gives the sort that its note names. Unless the quantity names an element, that atom can be of another element from one member to the next, as the one that binds comes first. Outside metals each face has its own zero, its vacuum level, so a change of binding energy between faces includes that of their potentials, and spectra wouldn't show it as it stands. Members can differ in their site and coverage, and their own records have the known errors."], "members": [{"member": "Si(100)-(2×1), with one H on each dimer atom", "note": "1s of C in C3CoNO4, bonded to O and Co; counted from free Co(CO)3(NO)'s C bonded to O and Co; its own record has a doubt; its sort is unchecked against measurements. Its energy was slow to settle, probably as electrons drifted into a level that the hole pulls down, so every functional's value may include some or all of that transfer.", "r²SCAN": -2.34, "HSE06": -2.06, "PBEsol": -2.35}, {"member": "Si(100)-(2×1), with one OH and one H on each dimer, and every OH on the same side of the row", "note": "1s of C in C3HCoNO4, bonded to O and Co; counted from free Co(CO)3(NO)'s C bonded to O and Co; its own record has a doubt; its sort is unchecked against measurements. Its energy was slow to settle, probably as electrons drifted into a level that the hole pulls down, so every functional's value may include some or all of that transfer.", "r²SCAN": -2.48, "HSE06": -2.35, "PBEsol": -2.52}], "agreement": {"margin": 0.1, "all methods": {"on_each_member's_sign": {"agree": 2, "disagree": 0}, "on_each_pair's_order": {"agree": 1, "disagree": 0}}, "HSE06 against r²SCAN": {"on_each_member's_sign": {"agree": 2, "disagree": 0}, "on_each_pair's_order": {"agree": 1, "disagree": 0}, "mean_difference": 0.205, "mean_absolute_difference_as_percent_of_the_mean_size": 8.5, "mean_absolute_difference_in_changes_between_members_as_percent_of_their_mean_size": 107.1}, "PBEsol against r²SCAN": {"on_each_member's_sign": {"agree": 2, "disagree": 0}, "on_each_pair's_order": {"agree": 1, "disagree": 0}, "mean_difference": -0.025, "mean_absolute_difference_as_percent_of_the_mean_size": 1.0, "mean_absolute_difference_in_changes_between_members_as_percent_of_their_mean_size": 21.4}}}, {"quantity": "shift from free Co(CO)3(NO)'s O bonded to C, in eV", "methods_and_checks": ["Plane-wave PAW DFT in VASP 6.6.1, as the difference of total energies with and without a core hole, corrected on a surface for the hole's periodic images. Each functional takes the same structure, which r²SCAN+rVV10 in our DFT code relaxed, mostly from a learned potential's proposal. Each element's binding energies are tied to one measured line, so the functionals' agreement on their size shows little, and it's their changes between members that test them. The runs have a frozen core, and on our test molecules r²SCAN's 2p shifts of Al, Si, P and S were on average 6 to 7% larger than all-electron PySCF's, by up to 0.6 eV, and some metals' were off by as large a share or more. A small shift whose initial- and final-state parts nearly cancel can be off by a larger one. A member with unlike atoms of an element gives the sort that its note names. Unless the quantity names an element, that atom can be of another element from one member to the next, as the one that binds comes first. Outside metals each face has its own zero, its vacuum level, so a change of binding energy between faces includes that of their potentials, and spectra wouldn't show it as it stands. Members can differ in their site and coverage, and their own records have the known errors."], "members": [{"member": "Si(100)-(2×1), with one H on each dimer atom", "note": "1s of O in C3CoNO4, bonded to C; counted from free Co(CO)3(NO)'s O bonded to C; its own record has a doubt; its sort is unchecked against measurements. Its energy was slow to settle, probably as electrons drifted into a level that the hole pulls down, so every functional's value may include some or all of that transfer.", "r²SCAN": -2.06, "HSE06": -1.8, "PBEsol": -2.13}, {"member": "Si(100)-(2×1), with one OH and one H on each dimer, and every OH on the same side of the row", "note": "1s of O in C3HCoNO4, bonded to C; counted from free Co(CO)3(NO)'s O bonded to C; its sort is unchecked against measurements", "r²SCAN": -2.66, "HSE06": -2.64, "PBEsol": -2.67}], "agreement": {"margin": 0.1, "all methods": {"on_each_member's_sign": {"agree": 2, "disagree": 0}, "on_each_pair's_order": {"agree": 1, "disagree": 0}}, "HSE06 against r²SCAN": {"on_each_member's_sign": {"agree": 2, "disagree": 0}, "on_each_pair's_order": {"agree": 1, "disagree": 0}, "mean_difference": 0.14, "mean_absolute_difference_as_percent_of_the_mean_size": 5.9, "mean_absolute_difference_in_changes_between_members_as_percent_of_their_mean_size": 40.0}, "PBEsol against r²SCAN": {"on_each_member's_sign": {"agree": 2, "disagree": 0}, "on_each_pair's_order": {"agree": 1, "disagree": 0}, "mean_difference": -0.04, "mean_absolute_difference_as_percent_of_the_mean_size": 1.7, "mean_absolute_difference_in_changes_between_members_as_percent_of_their_mean_size": 10.0}}}, {"quantity": "shift from the substrate's own line, of a surface atom that the species has changed, in eV", "methods_and_checks": ["Plane-wave PAW DFT in VASP 6.6.1, as the difference of total energies with and without a core hole, corrected on a surface for the hole's periodic images. Each functional takes the same structure, which r²SCAN+rVV10 in our DFT code relaxed, mostly from a learned potential's proposal. Each element's binding energies are tied to one measured line, so the functionals' agreement on their size shows little, and it's their changes between members that test them. The runs have a frozen core, and on our test molecules r²SCAN's 2p shifts of Al, Si, P and S were on average 6 to 7% larger than all-electron PySCF's, by up to 0.6 eV, and some metals' were off by as large a share or more. A small shift whose initial- and final-state parts nearly cancel can be off by a larger one. A member with unlike atoms of an element gives the sort that its note names. Unless the quantity names an element, that atom can be of another element from one member to the next, as the one that binds comes first. Outside metals each face has its own zero, its vacuum level, so a change of binding energy between faces includes that of their potentials, and spectra wouldn't show it as it stands. Members can differ in their site and coverage, and their own records have the known errors."], "members": [{"member": "Si(100)-(2×1), with one H on each dimer atom", "note": "2p3/2 of surface Si bonded to H and 2 Si, and to O of the species; its sort is unchecked against measurements", "r²SCAN": 1.06, "HSE06": 1.05, "PBEsol": 0.92}, {"member": "Si(100)-(2×1), with one OH and one H on each dimer, and every OH on the same side of the row", "note": "2p3/2 of surface Si bonded to O and 2 Si, and to O of the species; its sort is unchecked against measurements", "r²SCAN": 1.62, "HSE06": 1.61, "PBEsol": 1.44}], "agreement": {"margin": 0.1, "all methods": {"on_each_member's_sign": {"agree": 2, "disagree": 0}, "on_each_pair's_order": {"agree": 1, "disagree": 0}}, "HSE06 against r²SCAN": {"on_each_member's_sign": {"agree": 2, "disagree": 0}, "on_each_pair's_order": {"agree": 1, "disagree": 0}, "mean_difference": -0.01, "mean_absolute_difference_as_percent_of_the_mean_size": 0.7, "mean_absolute_difference_in_changes_between_members_as_percent_of_their_mean_size": 0.0}, "PBEsol against r²SCAN": {"on_each_member's_sign": {"agree": 2, "disagree": 0}, "on_each_pair's_order": {"agree": 1, "disagree": 0}, "mean_difference": -0.16, "mean_absolute_difference_as_percent_of_the_mean_size": 11.9, "mean_absolute_difference_in_changes_between_members_as_percent_of_their_mean_size": 7.1}}}]}